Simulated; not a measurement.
{"material": "amorphous Hf₀.₇Al₀.₃O₁.₃₅N₀.₃₄ on GaN", "family": "amorphous insulators on GaN and silicon carbide", "design": {"channel": "GaN", "host": "Hf", "guest": "Al", "share": 0.3, "nitrogen": 0.2}, "what": "one cell of amorphous Hf₀.₇Al₀.₃O₁.₃₅N₀.₃₄", "formula": "Al12Hf28N14O53", "method": "Quenched from the melt with the learned potential PET-MAD, which also gave the vibrations, and relaxed with its cell in r²SCAN (our DFT code). The gap with vibrations is from one snapshot, so its difference from the gap at rest is noisy. A gap is at Γ. It passes over one filled level for every 20 anions, and up to as many empty ones that are spread over fewer than ten atoms. The optical permittivity is from r²SCAN in VASP.", "check_against_measurements": {"summary": "Barriers for holes were compared with 18 photoemission values from three groups, mostly of simple oxides on GaN. A change of insulator within one group's values was 0.63 eV off, against 1.03 eV for predicting no change, but among the metal oxides alone it was hardly better than predicting no change. Barriers for electrons failed the same check (1.6 eV off, no better than no change), and oxynitrides, the interface's own dipole and the other properties are unchecked.", "properties": {"barrier for holes": {"bar": "missed, with an error in a change of 0.63 eV, where 0.5 was allowed and predicting no change gives 1.03", "least_change_taken_as_resolved": "0.65 eV"}}, "failed": {"barrier for electrons": "an error in a change of 1.63 eV, against a bar of 0.50 and 1.60 for predicting no change"}}, "known_limit": "Against 12 measured cases on GaN and SiC, ten of this method's conduction edges were within about 0.8 eV, as often high as low. MgO's was about 3 eV too low, and that of an oxide of Al and Ti 1.5 eV too high. So a change in the barrier for electrons between insulators was no better than predicting none.", "caveats": ["By our own rule, a cell is partly crystallised if its cations' strongest Bragg peak is over half a perfect crystal's. Glassy ones have 0.15 to 0.4 of it, and some lie between.", "The hybrid's gaps of these glasses can miss those of real films by about 2 eV either way. Silica's is 9.9 eV against a measured 8.9 (Afanas'ev and Stesmans, 2000), and MgO's barriers on GaN are 2.3 eV for holes and 0.1 for electrons, against a measured 1.2 and 2.8 (Supardan and colleagues, 2019)."], "quench_ps": 13.8, "partly_crystallised": false, "density_g_cm3": 7.737, "optical_permittivity_zz": 4.31, "gap_ev": {"r2scan": 3.629, "hse06": 4.514, "dielectric_dependent_pbe0": 5.114, "dielectric_dependent_pbe0_with_vibrations": 4.97}, "cations": {"Al": {"anions_around": 4.167, "median_bond_angstrom": 1.82}, "Hf": {"anions_around": 6.25, "median_bond_angstrom": 2.117}}, "largest_force_left_ev_angstrom": 0.044, "structure_from_learned_potential": {"lattice_angstrom": [[11.05, 0.0, 0.0], [0.0, 11.05, 0.0], [0.0, 0.0, 11.05]], "sites_fractional": [["O", 0.8716, 0.5919, 0.6646], ["O", 0.3249, 0.8527, 0.8961], ["O", 0.7038, 0.583, 0.4776], ["O", 0.5593, 0.1567, 0.8919], ["N", 0.4774, 0.3593, 0.7339], ["O", 0.3601, 0.902, 0.572], ["Al", 0.2596, 0.7038, 0.2413], ["Hf", 0.4992, 0.8964, 0.2384], ["Hf", 0.6708, 0.9397, 0.0015], ["Al", 0.2463, 0.4214, 0.3499], ["Al", 0.9254, 0.4572, 0.5884], ["Al", 0.1205, 0.1815, 0.4613], ["Hf", 0.5638, 0.2032, 0.3719], ["N", 0.8423, 0.003, 0.3837], ["O", 0.9188, 0.3471, 0.9317], ["O", 0.6959, 0.11, 0.5587], ["Hf", 0.4469, 0.8415, 0.73], ["O", 0.9811, 0.5596, 0.4802], ["O", 0.0912, 0.6703, 0.9939], ["Hf", 0.4556, 0.4636, 0.1318], ["O", 0.3886, 0.202, 0.4543], ["O", 0.0731, 0.5998, 0.7774], ["Hf", 0.9959, 0.8129, 0.0684], ["Al", 0.2027, 0.554, 0.0032], ["O", 0.7413, 0.5816, 0.1361], ["O", 0.8055, 0.0795, 0.0505], ["N", 0.6266, 0.8067, 0.3421], ["O", 0.5642, 0.3311, 0.5081], ["N", 0.5173, 0.0209, 0.3953], ["Hf", 0.1606, 0.442, 0.7635], ["Hf", 0.8448, 0.1923, 0.9062], ["Hf", 0.8396, 0.4391, 0.064], ["O", 0.8467, 0.5724, 0.9373], ["Hf", 0.6583, 0.3608, 0.6585], ["O", 0.7144, 0.3041, 0.0527], ["N", 0.9974, 0.2035, 0.347], ["N", 0.0686, 0.8093, 0.4965], ["O", 0.9865, 0.9505, 0.1955], ["Hf", 0.8848, 0.1026, 0.2191], ["O", 0.5336, 0.5512, 0.2593], ["O", 0.247, 0.744, 0.6652], ["N", 0.5753, 0.0348, 0.1343], ["Hf", 0.3994, 0.2166, 0.8215], ["Hf", 0.3736, 0.344, 0.5651], ["O", 0.2367, 0.1461, 0.8832], ["O", 0.7453, 0.206, 0.3196], ["Hf", 0.5628, 0.204, 0.0703], ["O", 0.0881, 0.7428, 0.2238], ["Al", 0.9498, 0.7065, 0.5602], ["O", 0.6029, 0.8941, 0.6364], ["O", 0.1507, 0.9431, 0.7223], ["Al", 0.9152, 0.6382, 0.8131], ["O", 0.1908, 0.3262, 0.4651], ["O", 0.2504, 0.2678, 0.6971], ["Hf", 0.6792, 0.6778, 0.6268], ["N", 0.5284, 0.5388, 0.9826], ["O", 0.398, 0.2889, 0.0088], ["O", 0.5181, 0.7138, 0.8486], ["O", 0.2992, 0.5032, 0.6602], ["N", 0.5798, 0.79, 0.0746], ["O", 0.2106, 0.3355, 0.216], ["Hf", 0.9604, 0.8645, 0.3591], ["N", 0.3366, 0.8308, 0.1468], ["O", 0.9914, 0.1236, 0.8408], ["O", 0.3697, 0.4767, 0.4385], ["O", 0.8709, 0.7143, 0.3134], ["O", 0.7496, 0.7348, 0.8044], ["Hf", 0.1586, 0.7708, 0.8259], ["Hf", 0.628, 0.0646, 0.7335], ["Hf", 0.6804, 0.6393, 0.3073], ["Hf", 0.6813, 0.932, 0.4645], ["N", 0.3111, 0.5819, 0.1243], ["O", 0.1841, 0.5661, 0.3339], ["Al", 0.3878, 0.0491, 0.5104], ["Hf", 0.2122, 0.2251, 0.049], ["O", 0.2951, 0.6122, 0.8777], ["Al", 0.1947, 0.8905, 0.5731], ["O", 0.2126, 0.0534, 0.5054], ["Al", 0.0479, 0.3079, 0.2291], ["O", 0.7798, 0.9941, 0.8169], ["O", 0.8189, 0.8197, 0.0258], ["O", 0.3416, 0.7415, 0.3745], ["Al", 0.8339, 0.8611, 0.7456], ["Hf", 0.6801, 0.6627, 0.975], ["O", 0.2806, 0.0761, 0.1061], ["Hf", 0.0086, 0.589, 0.3037], ["O", 0.6504, 0.5233, 0.7337], ["N", 0.8179, 0.8138, 0.5783], ["O", 0.0343, 0.2016, 0.1084], ["O", 0.9698, 0.7953, 0.8046], ["O", 0.7312, 0.2304, 0.7634], ["O", 0.0109, 0.1502, 0.5811], ["O", 0.5046, 0.2934, 0.2234], ["Hf", 0.4604, 0.546, 0.7853], ["O", 0.446, 0.0978, 0.6793], ["O", 0.1177, 0.9047, 0.978], ["O", 0.8163, 0.3495, 0.5504], ["Hf", 0.855, 0.1771, 0.4797], ["Hf", 0.415, 0.7176, 0.0128], ["Al", 0.2655, 0.9352, 0.038], ["N", 0.9643, 0.4462, 0.2018], ["N", 0.4856, 0.6715, 0.6287], ["O", 0.025, 0.3791, 0.6782], ["Hf", 0.3387, 0.648, 0.5251], ["O", 0.5542, 0.9383, 0.8539], ["O", 0.1785, 0.4051, 0.9457], ["Hf", 0.1219, 0.1193, 0.7314]]}, "structure_after_r2scan": {"lattice_angstrom": [[11.064, 0.003, -0.466], [0.003, 11.379, -0.391], [-0.466, -0.391, 10.884]], "sites_fractional": [["O", 0.8533, 0.5719, 0.7001], ["O", 0.3114, 0.8458, 0.9162], ["O", 0.7191, 0.5716, 0.4733], ["O", 0.5613, 0.1488, 0.9073], ["N", 0.4822, 0.3602, 0.7452], ["O", 0.3603, 0.918, 0.577], ["Al", 0.2602, 0.7121, 0.2323], ["Hf", 0.5123, 0.9049, 0.2422], ["Hf", 0.6539, 0.9536, 0.0028], ["Al", 0.2459, 0.4036, 0.3442], ["Al", 0.9109, 0.4687, 0.5927], ["Al", 0.1188, 0.1838, 0.443], ["Hf", 0.5553, 0.1871, 0.3674], ["N", 0.8526, 0.9943, 0.3974], ["O", 0.8731, 0.359, 0.9245], ["O", 0.7242, 0.0917, 0.582], ["Hf", 0.4611, 0.8249, 0.7072], ["O", 0.9658, 0.5646, 0.4887], ["O", 0.0853, 0.6469, 0.9484], ["Hf", 0.4709, 0.4663, 0.1198], ["O", 0.383, 0.1899, 0.4329], ["O", 0.0596, 0.6655, 0.7098], ["Hf", 0.9765, 0.795, 0.0509], ["Al", 0.2039, 0.5455, 0.9913], ["O", 0.7362, 0.6067, 0.134], ["O", 0.7846, 0.1308, 0.0603], ["N", 0.6316, 0.8048, 0.3453], ["O", 0.571, 0.3026, 0.527], ["N", 0.5227, 0.014, 0.4077], ["Hf", 0.1904, 0.4322, 0.7515], ["Hf", 0.878, 0.1877, 0.9114], ["Hf", 0.8235, 0.4627, 0.0633], ["O", 0.861, 0.6111, 0.9581], ["Hf", 0.6649, 0.3551, 0.6878], ["O", 0.6712, 0.3691, 0.0855], ["N", 0.9981, 0.1908, 0.3123], ["N", 0.076, 0.7976, 0.4838], ["O", 0.9698, 0.9379, 0.1875], ["Hf", 0.8629, 0.0848, 0.234], ["O", 0.5389, 0.555, 0.2627], ["O", 0.2772, 0.7451, 0.6622], ["N", 0.5934, 0.0469, 0.1595], ["Hf", 0.4101, 0.2232, 0.8256], ["Hf", 0.3836, 0.3277, 0.5591], ["O", 0.2485, 0.144, 0.8642], ["O", 0.7418, 0.1973, 0.3401], ["Hf", 0.5892, 0.2138, 0.0858], ["O", 0.0859, 0.7208, 0.208], ["Al", 0.9731, 0.7134, 0.573], ["O", 0.6058, 0.9018, 0.6331], ["O", 0.1435, 0.9321, 0.7093], ["Al", 0.9503, 0.6308, 0.8282], ["O", 0.1967, 0.319, 0.4585], ["O", 0.2554, 0.2719, 0.6934], ["Hf", 0.6939, 0.656, 0.632], ["N", 0.5248, 0.5589, 0.9825], ["O", 0.4051, 0.2952, 0.0089], ["O", 0.4899, 0.7173, 0.8485], ["O", 0.3108, 0.4943, 0.6397], ["N", 0.5699, 0.8097, 0.0681], ["O", 0.1975, 0.3275, 0.2028], ["Hf", 0.9649, 0.8579, 0.3492], ["N", 0.3396, 0.8351, 0.1643], ["O", 0.9953, 0.1296, 0.7975], ["O", 0.386, 0.4483, 0.4256], ["O", 0.8758, 0.7095, 0.3163], ["O", 0.7116, 0.7552, 0.8066], ["Hf", 0.1529, 0.7932, 0.8197], ["Hf", 0.6269, 0.0627, 0.7389], ["Hf", 0.6893, 0.6425, 0.3116], ["Hf", 0.701, 0.9196, 0.4819], ["N", 0.3119, 0.5858, 0.1223], ["O", 0.1836, 0.544, 0.3633], ["Al", 0.3881, 0.0519, 0.5095], ["Hf", 0.2201, 0.2264, 0.035], ["O", 0.2866, 0.5795, 0.8607], ["Al", 0.2103, 0.8628, 0.5694], ["O", 0.21, 0.068, 0.5126], ["Al", 0.0334, 0.2978, 0.1981], ["O", 0.7782, 0.9967, 0.8392], ["O", 0.7982, 0.8405, 0.0345], ["O", 0.3187, 0.7346, 0.3865], ["Al", 0.8208, 0.8566, 0.7682], ["Hf", 0.6748, 0.684, 0.972], ["O", 0.2739, 0.0795, 0.0986], ["Hf", 0.0147, 0.5842, 0.3152], ["O", 0.6472, 0.5235, 0.7523], ["N", 0.8264, 0.8008, 0.5998], ["O", 0.0332, 0.2142, 0.0505], ["O", 0.9507, 0.7977, 0.8507], ["O", 0.7263, 0.2219, 0.7832], ["O", 0.0214, 0.1786, 0.5658], ["O", 0.5032, 0.2869, 0.2281], ["Hf", 0.4631, 0.5473, 0.7794], ["O", 0.4558, 0.1223, 0.6662], ["O", 0.1115, 0.8883, 0.9947], ["O", 0.8135, 0.3447, 0.5733], ["Hf", 0.8468, 0.1754, 0.4991], ["Hf", 0.4098, 0.7183, 0.0147], ["Al", 0.2598, 0.931, 0.0555], ["N", 0.9561, 0.4428, 0.2025], ["N", 0.5001, 0.659, 0.6139], ["O", 0.0302, 0.4182, 0.6872], ["Hf", 0.3431, 0.618, 0.5067], ["O", 0.5385, 0.9429, 0.8442], ["O", 0.1788, 0.3961, 0.9335], ["Hf", 0.1358, 0.111, 0.7046]]}, "run_times": ["r²SCAN and HSE06 on the channel's crystal in our DFT code (4 atoms): 11 s on 16 vCPUs (Intel Xeon).", "melt, quench and vibrations of the glass with PET-MAD, 6 runs (107 atoms): 1,385 to 3,462 s each on 4 vCPUs (AMD EPYC, Intel Xeon).", "r²SCAN relaxation of the glass in our DFT code, 6 runs (107 atoms): 176 to 462 s each on 16 vCPUs (AMD EPYC, Intel Xeon).", "levels of the glass in our DFT code, once with HSE06 and twice with dielectric-dependent PBE0, 6 runs (107 atoms): 370 to 725 s each on 16 vCPUs (AMD EPYC, Intel Xeon).", "melt and quench of the insulator on the channel with PET-MAD, 10 runs (291 atoms): 1,362 to 1,567 s each on 16 vCPUs (AMD EPYC).", "r²SCAN relaxation of the stack in our DFT code, 10 runs (381 atoms): 504 to 1,273 s each on 16 vCPUs (Intel Xeon)."]}